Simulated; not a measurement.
{"fragment": "cyclo[C(CH2CH3)CH2CH2CHCH]", "formula": "C7H11", "face": "Ru(0001)", "about": "Part of a network of reactions for the thermal atomic layer deposition of Ru on itself. The slab was cut from the crystal at rev-vdW-DF2's lattice (a = 2.711, c = 4.276 Å), and is 6.4 Å thick, with its lowest 50% of atoms held. In rev-vdW-DF2's tests of this slab with Cl, CO and an adatom, a finer k-mesh than the energies' moved an energy of adsorption by up to 0.01 eV (0.5%), a wider cell (where the site was the same) by 0.01 eV (0.6%), and more held layers by 0.07 eV (3.3%), where the percentages are of those energies' mean size.", "method": "Plane-wave PAW DFT. rev-vdW-DF2 made the structures and vibrations, from starts that learned potentials proposed, and r²SCAN+rVV10, optB88-vdW and RPBE are single points on those structures. optB88-vdW is close kin to rev-vdW-DF2, so their agreement shows little, and RPBE has no dispersion, so it binds large fragments too weakly. A star marks what is adsorbed. Each fragment is alone in its cell on a clean face, where a film that grows is crowded and rough. Energies are electronic, with no zero-point energy unless they say so. The slab is Ru64, with its lowest 32 atoms held, in a cell of 1.02 nm² by 25 Å, with a dipole correction. Its k-mesh is 2×2 shifted for structures and 3×3 shifted for energies, which are extrapolated from a Gaussian smearing of 0.2 eV. Each energy had a search for lower electronic states. rev-vdW-DF2's also tested for a magnet, and the other methods have spin only where it found one. Free molecules and solids were relaxed in rev-vdW-DF2 too, in cells and meshes of their own, and each method has one cutoff for them and the slab. Atoms count as bonded within 1.22 times the sum of their covalent radii plus 0.1 Å, and hollows of different stacking aren't told apart. Wavenumbers are with the slab held still, so by the reduced mass the stretch of a bond to one of its atoms is too low, by up to about half where that atom is much the lighter.", "search": "The learned potential PET-MAD relaxed 64 starts, which were made by docking it at random sites. It then tried 32 changes to the lowest. Another learned potential relaxed 96 more starts. DFT relaxed 5 of the proposed structures.", "known_errors": ["Against 9 binding energies of H, O and small molecules on Ru, Rh and Ir, derived from measurements, the mean absolute error was 0.33 eV (29% of the mean size) in rev-vdW-DF2, 0.49 (43%) in r²SCAN+rVV10, 0.33 (29%) in optB88-vdW and 0.29 (25%) in RPBE. In rev-vdW-DF2, all of them were too strong. RPBE's error is mostly that of NH₃ and two alkanes, which it binds too weakly or not at all. In rev-vdW-DF2, 7 differences between them of over 0.2 eV (0.61 on average) were 25% off, and 100% had the right sign. So rev-vdW-DF2 missed our pass mark (0.2 eV and 25%, with differences under 50% off and 85% right in sign). Trends between faces are barely tested. No measured case had a halogen, a precursor or a large ligand, or was on Mo or a compound.", "A random 75 early fragments were searched again, about three times as hard and from another seed. In rev-vdW-DF2 that found a state over 0.1 eV lower (3% of a mean formation energy) in 6 of them, by at most 0.8 eV. The larger ones among them had had about 50 to 65 starts on PET-MAD, where later ones have 112."], "first_starts_that_became_something_else_on_PET-MAD": {"cyclo[C(CH2CH3)CH2CH2CCH]* + H*": 2, "cyclo[C(CH2CH3)CCHCH2CH2]* + H*": 1}, "formation_energy_eV": {"reaction": "7 CH4(g) → cyclo[C(CH2CH3)CH2CH2CHCH]* + 8.5 H2(g)", "rev-vdW-DF2": 4.43, "r²SCAN+rVV10": 4.89, "optB88-vdW": 4.55, "RPBE": 7.29, "range": "2.86 eV, 54% of their mean size (0.46 eV without RPBE)", "signs": "agree"}, "in_rev-vdW-DF2": {"bonded": "C to 1 Ru (×2); C to 3 Ru; H to 1 Ru", "bonds_to_the_slab_Å": {"C8–Ru(s)": [2.18], "C9–Ru(s)": [2.37, 2.43, 2.5], "C11–Ru(s)": [2.14], "H14–Ru(s)": [2.0]}, "own_bonds_Å": {"C1–C5": 1.52, "C5–C8": 1.51, "C8–C9": 1.46, "C9–C11": 1.47, "C11–C13": 1.53, "C13–H14": 1.14, "C8–C16": 1.53, "C13–C16": 1.54}, "bader_charge_e": -0.34, "bader_charges_e": {"C1": 0.02, "C5": 0.05, "C8": -0.1, "C9": -0.21, "C11": -0.13, "C13": 0.02, "C16": 0.04}, "work_function_eV": {"clean": 5.3, "with_it": 4.16}, "d_band_centre_of_the_bonded_atoms_when_clean_eV": -1.46, "largest_move_of_a_slab_atom_Å": 0.09, "wavenumbers_cm-1": "71 92 101 133 182 207 228 257 268 322 420 429 519 584 686 731 747 807 821 882 912 945 953 987 1008 1017 1033 1060 1081 1153 1160 1185 1204 1236 1258 1279 1308 1353 1370 1398 1415 1427 1431 2441 2604 2649 2740 2859 2863 2962 2967 2968 3019 3024", "poses_and_their_eV_above_it_on_the_structures_mesh": [["C to 1 Ru (×2); C to 3 Ru; H to 1 Ru", 0.0], ["C to 1 Ru (×2); C to 3 Ru", 0.05], ["C to 1 Ru (×2); C to 3 Ru; H to 1 Ru", 0.05], ["C to 1 Ru (×2); C to 3 Ru; H to 1 Ru", 0.09]], "structure_Å": "C1 0.00 0.00 3.13; H2 -0.66 0.11 2.23; H3 -0.63 -0.48 3.89; H4 0.25 1.02 3.46; C5 1.25 -0.82 2.83; H6 1.94 -0.22 2.17; H7 1.83 -0.95 3.77; C8 0.98 -2.19 2.24; C9 2.12 -3.02 1.87; H10 3.16 -2.61 2.04; C11 1.86 -4.44 2.14; H12 2.64 -5.02 2.65; C13 0.44 -4.52 2.69; H14 -0.33 -4.96 1.97; H15 0.36 -5.23 3.53; C16 0.05 -3.08 3.06; H17 -1.02 -2.88 2.91; H18 0.27 -2.91 4.13; Ru(s) 0.77 -2.29 0.07; Ru(s) 2.12 -4.71 0.03; Ru(s) 3.53 -2.33 0.02; Ru(s) -0.59 -4.70 0.00"}, "run_times": ["a search for a fragment's poses with the learned potential PET-MAD (82 atoms): 273 s on 16 vCPUs (AMD EPYC).", "relaxations with a learned potential, and not DFT (82 atoms): 16 s on one shared H100.", "rev-vdW-DF2 relaxation of a slab, 6 runs (64 to 82 atoms): 29 to 188 s each on 16 vCPUs (AMD EPYC).", "rev-vdW-DF2 single point on a slab, with a search for lower electronic states, 3 runs (64 to 82 atoms): 18 to 319 s each on 16 vCPUs (AMD EPYC).", "r²SCAN+rVV10 single point on a slab, with a search for lower electronic states, 2 runs (64 to 82 atoms): 115 to 126 s each on 16 vCPUs (AMD EPYC).", "optB88-vdW single point on a slab, with a search for lower electronic states, 2 runs (64 to 82 atoms): 35 to 53 s each on 16 vCPUs (AMD EPYC).", "RPBE single point on a slab, with a search for lower electronic states, 2 runs (64 to 82 atoms): 31 to 36 s each on 16 vCPUs (AMD EPYC).", "rev-vdW-DF2 force constants of an adsorbate by finite differences in the DFT code, 3 runs (82 atoms): 442 to 652 s each on 16 vCPUs (AMD EPYC)."]}